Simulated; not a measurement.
{"formula": "Mn5Ru6Si", "space_group": "Immm", "property": "Mössbauer parameters", "of": {"nucleus": "99Ru"}, "method": {"name": "r²SCAN", "program": "dft", "known_error": "In our tests its isomer shifts missed 11 measured ones by 0.06 mm/s on average, of a range of 1.9."}, "notes": ["The parameters are for atoms at rest. Velocities are for the γ ray of 89.4 keV. The coupling is eQVzz, for the excited level's tabulated quadrupole moment Q of +231 mb (Stone, IAEA, INDC(NDS)-0833, 2021). A site's number counts its element's sites in the structure's order.", "The hyperfine field rests on the calculated magnetic order, leaves out its orbital and dipolar parts, which can be as large, and isn't given as a value. In our tests on two oxides, with parallel spins, it was 0.9 and 2.9 times the measured one.", "The isomer shift is against Ru metal, from the density at the nucleus by a straight line that is fitted to the measured shifts of 11 sites. Four of those are complex ions, which we calculated in salts of our own choice. We haven't compared this nucleus's calculated couplings with measured ones.", "The gradients are those of the magnetic state, whose order, uneven filling of the orbitals or slight distortion can give a site a gradient or an asymmetry that the structure's symmetry forbids.", "The remaining notes are on the crystal's structure and ground state.", "r²SCAN can give a metal moments that are too large, or that the real one lacks, and can choose the wrong order.", "r²SCAN's large moments on Mn made several metals' volumes over 5% too large in our tests."], "caution": "The crystal's structure or ground state is in some doubt; see the notes after the results.", "structure": {"cell": {"a": 4.159, "b": 6.112, "c": 12.45}, "sites": [["Mn", "2a", 0, 0, 0], ["Mn", "4i", 0, 0, 0.3246], ["Mn", "4j", 0.5, 0, 0.1615], ["Ru", "4h", 0, 0.229, 0.5], ["Ru", "8l", 0, 0.2617, 0.1633], ["Si", "2d", 0.5, 0, 0.5]], "relaxed_in": "r²SCAN", "starting_structure": "a calculated one from the Alexandria database"}, "values": {"sites": {"Ru1": {"isomer_shift_mm_per_s": -0.22, "quadrupole_coupling_mm_per_s": -0.26, "Vzz_1e21_V_per_m2": -3.31, "asymmetry": 0.6, "Vzz_axis": "along a", "contact_hyperfine_field_T": null}, "Ru2": {"isomer_shift_mm_per_s": -0.15, "quadrupole_coupling_mm_per_s": 0.2, "Vzz_1e21_V_per_m2": 2.62, "asymmetry": 0.5, "Vzz_axis": "along b", "contact_hyperfine_field_T": null}}, "mean_isomer_shift_mm_per_s": -0.18}, "ground_state": {"method": "r²SCAN", "program": "dft", "energy_above_hull_meV_per_atom": 4, "magnetic_order": "antiferromagnetic", "kind_of_order_is_decided_in_this_method": false}, "notes_on_the_results": {"notes": ["At Ru1 the calculation gives a contact hyperfine field of size 6.2 T.", "At Ru2 the calculation gives a contact hyperfine field of size 3.9 T.", "By Löwdin's projections, Ru1's d orbitals hold 7.48 electrons, and dxy + dx²−y² − (dxz + dyz)/2 − dz² is −0.06, with z along the axis of Vzz; Ru2's d orbitals hold 7.49 electrons, and dxy + dx²−y² − (dxz + dyz)/2 − dz² is +0.06, with z along the axis of Vzz. These counts move charge from anions to cations, so they compare only between sites with like neighbours, and to about 0.03 electron. A positive imbalance makes Vzz more positive, but uneven p orbitals, which aren't counted, often outweigh it.", "The remaining notes are on the crystal's structure and ground state.", "The magnetic order is undecided, since the lowest states are too close to rank with confidence.", "Against the structure on which the magnetic orders were first compared, the lowest one's relaxation strains the crystal by up to 2.6% and shifts atoms by up to 0.07 Å."]}, "run_times": {"this_property": ["r²SCAN single point with electric field gradients, 2 runs (24 atoms, spin-polarised): 51 s (270 k-points) and 4.6 min (616 k-points) on 16 vCPUs.", "r²SCAN single point (24 atoms, 270 k-points, spin-polarised): 66 s on 16 vCPUs (AMD EPYC).", "Together these used 1.8 vCPU-hours."]}}